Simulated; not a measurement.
{"formula": "Bi12TiO20", "space_group": "I23", "property": "core-level shift in X-ray photoemission", "of": {"line": "Ti 2p", "reference": "titanium, in space group 194"}, "method": {"name": "r²SCAN without spin–orbit coupling, with a core electron taken out of one atom in a supercell of 33 atoms, and the valence electrons relaxed (ΔSCF). Our own script subtracts the reference crystal's result", "program": "VASP 6.6.1, with our DFT code and pydefect 0.10.1 for a charged supercell's images", "known_error": "In our tests on 16 lines of oxides with a gap, 11 shifts were 0.4 to 1.5 eV above the measured ones, by 1.1 on average, and the others, which were Ti's and those of the narrow-gap Bi₂O₂Se, were up to 0.8 below them."}, "notes": ["The hole leaves the supercell charged. The screening part includes a correction of +0.45 eV for its periodic images, with the electrons' permittivity of 5.7 that our DFT code gives in r²SCAN.", "Counted from the valence band's top, as the known error's measurements of such crystals are too, a shift tells as much of that top as of the atom's charge. Counted from the Fermi level, as most spectra are, the line would lie higher by up to that top's real distance from the conduction band. The top is r²SCAN's, whose error differs between kinds of state, so a small shift between two crystals with unlike tops may be the functional's.", "A positive shift is a higher binding energy than the reference's. The initial-state part is from the level's depth in the ground state, and the screening part is positive where the hole is screened less well than in the reference. Satellites, vibrations and surfaces are left out.", "The level's depth is from the crystal's own cell, and the screening part from two runs of the supercell with the same settings, with the hole and without. There the hole's atom is a species of its own, and the others may have softer PAW files.", "The reference was calculated at its measured structure.", "The remaining notes are on the crystal's structure and ground state.", "With spin–orbit coupling a gap in r²SCAN is usually too narrow, so it needn't be nearer the real one than the gap without."], "caution": "The crystal's structure or ground state is in some doubt; see the notes after the results.", "values": {"binding_energy_from_the_valence_band_top_eV": 454.28, "binding_energy_shift_eV": 0.48, "initial_state_part_eV": -1.47, "screening_part_eV": 1.94, "counted_from": "the valence band's top", "reference_counted_from": "the Fermi level"}, "structure": {"cell": {"a": 10.217}, "sites": [["Bi", "24f", 0.0159, 0.1769, 0.3189], ["Ti", "2a", 0, 0, 0], ["O", "8c", 0.1932, 0.1932, 0.1932], ["O", "8c", 0.3967, 0.3967, 0.3967], ["O", "24f", 0.0125, 0.3667, 0.7478]], "relaxed_in": "r²SCAN", "starting_structure": "a calculated one from the Materials Project"}, "ground_state": {"method": "r²SCAN", "program": "our DFT code", "energy_above_hull_meV_per_atom": 0, "magnetic_order": "none"}, "notes_on_the_results": {"notes": ["The remaining notes are on the crystal's structure and ground state.", "The ground state's band edges weren't searched for again with spin–orbit coupling, so its gap with that may be too wide.", "Without spin–orbit coupling, a wide gap in r²SCAN of an oxide of Bi is typically within about 10% of the measured edge of absorption."]}, "run_times": {"this_property": ["Our DFT code, r²SCAN DFPT permittivity and Born charges with their ground state (33 atoms, 32 k-points, 160-point k-mesh for the field's response in a reduced basis): 24 min on 16 vCPUs (Intel Xeon).", "pydefect, image-charge correction: 2 s on 4 vCPUs (AMD EPYC).", "Its runs, timed or not, include those on its reference."]}}